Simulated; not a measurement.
{"formula": "BiZn2VO6", "space_group": "P-1", "property": "surface energy and band edges", "of": {"face": "(0 1 0)", "termination": "ZnO, with O at 0.29 Å beneath it as cut"}, "method": {"name": "r²SCAN on a slab, with HSE06 for the band edges that are marked so", "program": "dft", "known_error": "In our tests on ten faces, ionisation energies were on average 0.4 eV off in HSE06 and 0.8 in r²SCAN, and up to 1.1 and 1.7 too low (MgO), and seven faces' affinities 0.3 and 0.4 eV off on average, and up to 0.9 and 1.2; the surface energy is untested."}, "notes": ["The band edges are the crystal's own, and leave out the face's states in the gap.", "The slab is bare and stoichiometric. A learned potential (PET-OMat) chose its cut and starting positions, from which r²SCAN relaxed it, with its middle held. A reconstruction may have been missed."], "caution": "Some of these results are doubtful; see the notes after them.", "values": {"surface_energy_J_per_m2": 0.61, "ionisation_energy_eV": 6.71, "electron_affinity_eV": 3.69, "ionisation_energy_hse06_eV": 7.3, "electron_affinity_hse06_eV": 3.25, "gap_at_face_eV": 2.84, "filled_surface_states_above_valence_top_eV": 0.18, "tensile_surface_stress_averaged_over_directions_N_per_m": -1.5, "outer_atoms_move_out_from_slab_middle_A": {"O": -0.12, "Zn": -0.97}}, "structure": {"cell": {"a": 5.725, "b": 6.863, "c": 6.897, "alpha": 80.32, "beta": 79.11, "gamma": 80.56}, "sites": [["Bi", "2i", 0.2157, 0.2963, 0.2147], ["Zn", "2i", 0.2762, 0.9082, 0.5885], ["Zn", "2i", 0.2792, 0.3876, 0.6719], ["V", "2i", 0.2284, 0.8052, 0.1148], ["O", "2i", 0.009, 0.3131, 0.8941], ["O", "2i", 0.135, 0.6605, 0.6209], ["O", "2i", 0.1393, 0.9848, 0.279], ["O", "2i", 0.3373, 0.9058, 0.8823], ["O", "2i", 0.3581, 0.1904, 0.494], ["O", "2i", 0.4448, 0.6222, 0.1944]], "relaxed_in": "r²SCAN", "starting_structure": "a calculated one from the Materials Project", "slab": {"atoms": 60, "thickness_A": 20.1, "surface_cell": {"a": 5.73, "b": 6.9, "gamma": 100.9}}}, "ground_state": {"method": "r²SCAN", "program": "dft", "energy_above_hull_meV_per_atom": 3, "magnetic_order": "none"}, "notes_on_the_results": {"notes": ["Relaxing moves Zn atoms by up to 1.1 Å, so the values are of a face that has rearranged, and may no longer end as it was cut.", "The cut breaks 5.2 Bi–O (2.74 Å) and 5.2 Zn–O (1.92 Å) bonds per nm², besides 5.2 Bi–O (2.82 Å) contacts, for the two new faces together.", "The values leave out spin–orbit coupling, which takes the crystal's gap from 3.02 to 2.99 eV, and can move both band edges.", "Another cut of this face gives 0.73 J/m².", "The remaining notes are on the crystal's structure and ground state.", "Without spin–orbit coupling, a wide gap in r²SCAN of an oxide of Bi is typically within about 10% of the measured edge of absorption."]}, "run_times": {"this_property": ["The learned potential PET-OMat, first guess at the structure, which DFT may not use (20 atoms): 8 s on 4 vCPUs (Intel Xeon).", "The learned potential PET-OMat, screening and relaxations of candidate slabs, 4 runs: from 89 s (at most 128 atoms, 1 face) to 9.8 min (at most 128 atoms, 15 faces) on 16 vCPUs (Intel Xeon), summing to 17 min.", "r²SCAN relaxation in a fixed cell, 8 runs (9 k-points, cell with vacuum): from 22 s (40 atoms, 9 steps) to 50 s (60 atoms, 8 steps) on 16 vCPUs (AMD EPYC), summing to 4.3 min.", "r²SCAN single point, 9 runs (cell with vacuum): from 11 s (40 atoms, 6 k-points) to 27 s (60 atoms, 12 k-points) on 16 vCPUs (AMD EPYC), summing to 2.7 min.", "r²SCAN single point, 6 runs: from 19 s (20 atoms, 45 k-points) to 39 s (40 atoms, 6 k-points, cell with vacuum) on 4 vCPUs (AMD EPYC), summing to 3.1 min.", "r²SCAN single point with band energies, 4 runs (60 atoms, cell with vacuum): from 40 s (9 k-points, bands at 20 k-points) to 62 s (12 k-points, bands at 29 k-points) on 16 vCPUs (AMD EPYC), summing to 3.4 min.", "r²SCAN single point with band energies, 2 runs (20 atoms, bands at 1 k-point): 12 s (30 k-points) and 13 s (36 k-points) on 4 vCPUs (AMD EPYC).", "HSE06 single point with band energies (20 atoms, 30 k-points, bands at 5 k-points): 24 s on 16 vCPUs (AMD EPYC).", "HSE06 single point, 4 runs (40 atoms, cell with vacuum): from 6.1 min to 9.1 min (both of those: 6 k-points) on 16 vCPUs (AMD EPYC), summing to 28 min.", "Together these used 15 vCPU-hours.", "These runs were for 4 cuts of its faces together."]}}